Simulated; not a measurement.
{"formula": "Fr3LaF6", "space_group": "C2/m", "property": "refractive index and optical absorption", "method": {"name": "r²SCAN by independent particles, moved to HSE06's gap, without excitons, local fields, phonons or spin–orbit coupling", "program": "dft", "known_error": "In our tests on 54 crystals with direct gaps over 1.2 eV, it missed the refractive index measured below the gap by 3% on average, while Abbe numbers were about a quarter too high, and absorption near the edge was often only half the measured."}, "notes": ["r²SCAN misplaces the f levels of La, so the transitions from or to them are unreliable.", "The onsets rest on HSE06's gap, which is too narrow in such halides, and leave out excitons, which lower a real edge and so take back part of that error. In our tests on five, that gap lay from 1.5 eV under the measured edge of absorption to 0.3 above it.", "The remaining notes are on the crystal's structure and ground state.", "Nearly all the compounds of Fr from which the hull is built are copies of like elements' compounds, so a missing competing phase is likelier than usual.", "The gap of a halide in r²SCAN is typically 25 to 35% too narrow, by our tests.", "With spin–orbit coupling a gap in r²SCAN is usually too narrow, so it needn't be nearer the real one than the gap without."], "caution": "Some of these results are doubtful; see the notes after them.", "values": {"refractive_index_at_long_wavelengths": 1.52, "electronic_permittivity": 2.31, "refractive_index_at_589_nm": 1.53, "birefringence_at_long_wavelengths": 0.003, "birefringence_at_589_nm": 0.003, "abbe_number": 74, "onset_of_direct_absorption_at_1_per_μm_eV": 7.67, "onset_above_band_gap_eV": 0.61, "onset_of_direct_absorption_at_10_per_μm_eV": 8.8, "direct_absorption_at_589_nm_per_μm": 0, "efficiency_of_an_ideal_solar_cell_0.5_μm_thick_by_direct_absorption_percent": 0.0}, "structure": {"cell": {"a": 12.303, "b": 7.14, "c": 7.366, "beta": 123.88}, "sites": [["Fr", "2a", 0, 0, 0], ["Fr", "4i", 0.2452, 0, 0.7292], ["La", "2d", 0, 0.5, 0.5], ["F", "4i", 0.2903, 0, 0.1797], ["F", "8j", 0.0677, 0.2726, 0.3559]], "relaxed_in": "r²SCAN", "starting_structure": "a guess, made by putting other elements into another crystal's structure, with its cell estimated from like compounds, by learned potentials and a fit to DFT's volumes"}, "ground_state": {"method": "r²SCAN", "program": "dft", "energy_above_hull_meV_per_atom": 21, "magnetic_order": "none"}, "notes_on_the_results": {"notes": ["Every transition is moved up by 1.10 eV, which makes the least direct gap 7.06 eV, as in HSE06. That is also its band gap.", "The transition across r²SCAN's least direct gap, at Γ, is weak: its Kane energy 2|p|²/m is 0.02 eV, as a mean over polarisations. The first transition at that point whose mean Kane energy is 1 eV or more lies 0.55 eV higher.", "Direct absorption that is under 1 per μm, but can still matter in a thick piece, begins at the least direct gap of 7.06 eV.", "Some polarisation reaches 1 per μm at 7.62 eV, and at 7.75 eV all of them do, a spread of 0.14 eV. The first polarisation lies at 7° from c and the last nearly perpendicular to the bc plane, 87° apart.", "Up to 14 eV, the mean ε₂, smoothed by 0.1 eV, has a peak of 2.7 at 10.4 eV.", "Spin–orbit coupling, which is left out, narrows the least direct gap by 0.32 eV, and may move the onsets by as much."]}, "run_times": {"this_property": ["HSE06 single point with band energies (10 atoms, 3×3×3 k-mesh, bands at 5 k-points): 17 s on 16 vCPUs (Intel Xeon).", "r²SCAN single point with independent-particle optics, 2 runs (10 atoms, 4×4×4 k-mesh): 42 s (1 k-point for the optics, 43 empty bands) and 15 min (65 empty bands, k·p interpolation between the k-points) on 4 vCPUs (Intel Xeon).", "Together these used 66 vCPU-minutes."]}}